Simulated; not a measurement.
{"formula": "La", "space_group": "P6_3/mmc", "property": "the elastic constants, and the bulk, shear and Young's moduli", "method": {"name": "small strains, starting from the crystal as relaxed in vdW-DF-cx", "program": "VASP 6.6.1", "run_in": "vdW-DF-cx", "as_run": ["VASP strained the relaxed crystal, in vdW-DF-cx."], "in_general": "The cell is strained slightly along each independent direction, its atoms are relaxed, and the elastic constants are read from the stresses, in the ground state's own method and magnetic order. The moduli are Hill's means for a dense polycrystal at 0 K. They say how a perfect crystal gives at first, and nothing of when it yields or breaks. Our DFT code, VASP or ABINIT gives the forces and stresses, and our own scripts fit the constants to them. Outside our DFT code they also relax the atoms, and they correct VASP's stress for its cutoff."}, "notes": ["VASP strained the relaxed crystal, in vdW-DF-cx."], "values": {"bulk_modulus_in_GPa": 28, "shear_modulus_in_GPa": 19, "Young's_modulus_in_GPa": 45}, "structure": {"cell": {"a": 3.659, "c": 11.696}, "sites": [["La", "2a", 0, 0, 0], ["La", "2c", "1/3", "2/3", 0.25]], "relaxed_in": "vdW-DF-cx", "starting_structure": "a measured one from the Crystallography Open Database"}, "notes_on_the_results": {"notes": ["Elastic constants in GPa (atoms relaxed under strains of about 2%, x along a and y in the plane of a and b): C₁₁ = 54.9, C₁₂ = 19.5, C₁₃ = 9.6, C₃₃ = 62.2, C₄₄ = 16.1.", "A polycrystal, by Hill's mean: bulk modulus 27.7 GPa, shear modulus 18.5 GPa, Young's modulus 45.5 GPa, Poisson's ratio 0.23."]}, "run_times": {"this_calculation": ["The learned potential PET-OMat, finite-difference Hessian to precondition DFT's relaxation, 4 runs (4 atoms): 1 to 7 s each on 4 vCPUs (AMD EPYC), summing to 16 s.", "VASP, vdW-DF-cx relaxation in a fixed cell for the elastic constants, 4 runs (4 atoms, 2,800 k-points): from 73 s (1 step) to 21 min (3 steps) on 16 vCPUs, summing to 36 min.", "Together these used 9.5 vCPU-hours."]}}